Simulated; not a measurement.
{"formula": "Tl3Ac2UTe6", "space_group": "C2/m", "property": "refractive index and optical absorption", "method": {"name": "r²SCAN+rVV10 by independent particles, moved to HSE06's gap, without excitons, local fields, phonons or spin–orbit coupling", "program": "dft", "known_error": "We have no test on magnets, and in our tests on 54 other crystals with direct gaps over 1.2 eV, it missed the refractive index measured below the gap by 3% on average."}, "notes": ["Spin–orbit coupling, which is left out, splits a partly filled f shell, and may change the gap and this spectrum markedly.", "The onsets share the error of HSE06's gap. We have no test on such magnets, and in our tests on four magnetic dioxides of actinides HSE06 missed the measured gap by 0.3 eV on average.", "The remaining notes are on the crystal's structure and ground state.", "A partly filled 5f shell has several states in r²SCAN, and a calculation can end in one that is up to 0.1 eV per atom above the lowest, with another gap and another ranking of the magnetic orders.", "The ground state's moments on uranium are the spins alone, without the orbital moments that spin–orbit coupling brings. The real moments on uranium, and their order, may be quite different, or they may vanish.", "With moments on an open 5f shell, the gap in r²SCAN+rVV10 was typically one to two thirds of HSE06's in our tests, both without spin–orbit coupling, which may narrow them.", "With spin–orbit coupling a gap in r²SCAN+rVV10 is usually too narrow, so it needn't be nearer the real one than the gap without.", "r²SCAN+rVV10 can choose the wrong magnetic order, or give one to a crystal that really has none."], "caution": "The crystal's structure or ground state is in some doubt; see the notes after the results.", "structure": {"cell": {"a": 8.139, "b": 14.088, "c": 8.492, "beta": 108.62}, "sites": [["Tl", "2a", 0, 0, 0], ["Tl", "4g", 0, 0.3307, 0], ["Ac", "4h", 0, 0.1662, 0.5], ["U", "2d", 0, 0.5, 0.5], ["Te", "4i", 0.2562, 0, 0.7313], ["Te", "8j", 0.2364, 0.3394, 0.7278]], "relaxed_in": "r²SCAN+rVV10", "starting_structure": "a calculated one from the Alexandria database"}, "values": {"refractive_index_at_long_wavelengths": 2.77, "electronic_permittivity": 7.69, "refractive_index_at_589_nm": 2.96, "refractive_index_at_589_nm_by_polarisation": {"at 21° from a": 2.92, "at 23° from b": 2.99, "at 15° from c": 2.99}, "birefringence_at_long_wavelengths": 0.072, "birefringence_at_589_nm": 0.073, "abbe_number": null, "onset_of_direct_absorption_at_1_per_μm_eV": 1.78, "onset_above_band_gap_eV": 0.18, "onset_of_direct_absorption_at_10_per_μm_eV": 3.48, "direct_absorption_at_589_nm_per_μm": 7.2, "efficiency_of_an_ideal_solar_cell_0.5_μm_thick_by_direct_absorption_percent": 23.9}, "ground_state": {"method": "r²SCAN+rVV10", "program": "dft", "energy_above_hull_meV_per_atom": 21, "magnetic_order": "antiferromagnetic", "kind_of_order_is_decided_in_this_method": false}, "notes_on_the_results": {"notes": ["Every transition is moved up by 0.84 eV, which makes the least direct gap 1.77 eV, as in HSE06. The band gap in HSE06 is 1.60 eV, and without phonons nothing is absorbed between the two.", "The transition across r²SCAN+rVV10's least direct gap is weak: its Kane energy 2|p|²/m is 0.12 eV, as a mean over polarisations. The first transition at that point whose mean Kane energy is 1 eV or more lies 2.10 eV higher.", "Some polarisation reaches 1 per μm at 1.77 eV, and at 2.19 eV all of them do, a spread of 0.42 eV. The first polarisation lies at 17° from a and the last perpendicular to the ab plane, 89° apart.", "Up to 9 eV, the mean ε₂, smoothed by 0.1 eV, has peaks of 2.0 at 2.0 eV and 17 at 5.1 eV.", "Light of 589 nm lies above the direct gap, so the index there is the real part of a complex one, which we haven't tested and which can change fast with the wavelength. The mean index doesn't rise from 656 nm to 486, where it is 3.20 and 2.98, so it has no Abbe number.", "Sunlight (AM1.5G) offers 25.5 mA/cm² above the band gap of 1.60 eV, of which a film 500 nm thick on a mirror, with no reflection at its front, absorbs 20.0 by direct transitions. With only the radiative loss of a perfect absorber with that gap, a film's efficiency would be 23.9%.", "In a magnet one shift for all transitions is crude, and those within an ion's own shell, which colour many such crystals, are missing. With Tl and uranium, spin–orbit coupling could lower the edge by anything from almost nothing to about 1.2 eV, and no value from this spectrum is corrected for that. If p, d or f levels of Tl, uranium and Te form a band edge, spin–orbit coupling mixes them, which can brighten a weak or forbidden transition, though not one that parity forbids, and can shrink the spread between polarisations. r²SCAN+rVV10 misplaces the f levels of uranium, so the transitions from or to them are unreliable.", "The remaining notes are on the crystal's structure and ground state.", "The magnetic order is undecided, since the orders that were compared may have ended in different structures or states.", "The ground state's band edges weren't searched for again with spin–orbit coupling, so its gap with that may be too wide."]}, "run_times": {"this_property": ["HSE06 single point with band energies, with its SCF unconverged (24 atoms, 4 k-points, bands at 3 k-points, spin-polarised): 3.8 min on 32 vCPUs (Intel Xeon).", "HSE06 single point with band energies, 2 runs (24 atoms, 4 k-points, bands at 3 k-points, spin-polarised): 14 to 15 min each on 32 vCPUs (AMD EPYC).", "PBEsol+U single point, with its SCF unconverged, 2 runs (24 atoms, 4 k-points, spin-polarised): 3.1 to 5.3 min each on 4 vCPUs (AMD EPYC).", "PBEsol+U single point (24 atoms, 4 k-points, spin-polarised): 6.2 min on 16 vCPUs (Intel Xeon).", "PBEsol+U search for the lowest filling of the orbitals, with its SCF unconverged (24 atoms, 4 k-points, spin-polarised, light settings): 2.8 min on 4 vCPUs (AMD EPYC).", "r²SCAN+rVV10 single point with independent-particle optics, with its SCF unconverged, 4 runs (24 atoms, 64 k-points, spin-polarised): from 19 min (1 k-point for the optics, 114 empty bands) to 44 min (226 empty bands) on 16 vCPUs (AMD EPYC), summing to 2.1 h.", "r²SCAN+rVV10 single point with independent-particle optics, 2 runs (24 atoms, 64 k-points, spin-polarised): 41 min (1 k-point for the optics, 114 empty bands) and 2.3 h (226 empty bands, k·p interpolation between the k-points) on 32 vCPUs (Intel Xeon).", "Together these used 149 vCPU-hours."]}}